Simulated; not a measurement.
{"formula": "PuRuB4", "space_group": "Cmmm", "property": "electric field gradients and quadrupole couplings", "method": {"name": "r²SCAN", "program": "dft", "known_error": "In our tests on 74 crystals, none a known magnet or with a U, 83 quadrupole couplings lay typically 10% from the measured ones, but small ones can be far off, and in four salts with nearly degenerate d orbitals Fe's Mössbauer splittings were mostly 1.6 to 3 times too large."}, "notes": ["The gradients are for atoms at rest. Vzz is the tensor's principal value of largest size. A coupling is the size of eQVzz/h, for the isotope's tabulated quadrupole moment Q (Stone, IAEA, INDC(NDS)-0833, 2021). A site's number counts its element's sites in the structure's order.", "Spin–orbit coupling is left out, which can move the gradients at and beside Pu. In our tests it moved some heavy elements' by next to nothing, and Bi's in Bi₂Se₃ by over half.", "The gradients are those of the magnetic state, whose order, uneven filling of the orbitals or slight distortion can give a site a gradient or an asymmetry that the structure's symmetry forbids. Where it makes a site's atoms differ, the largest is given. An NQR line leaves out the hyperfine field of that order, which would split it.", "The remaining notes are on the crystal's structure and ground state.", "A partly filled 5f shell has several states in r²SCAN, and a calculation can end in one that is up to 0.1 eV per atom above the lowest, with another gap and another ranking of the magnetic orders. In our tests, r²SCAN's volumes for metals with moments on plutonium ran from 6% too small to 10% too large.", "The ground state's moments on plutonium are the spins alone, without the orbital moments that spin–orbit coupling brings. The real moments on plutonium, and their order, may be quite different, and in many such metals they vanish.", "DFT can miss strong correlation in the 5f bands of plutonium, so the real states at the Fermi level may be quite different.", "r²SCAN can give a metal moments that are too large, or that the real one lacks, and can choose the wrong order."], "caution": "Some of these results are doubtful; see the notes after them.", "structure": {"cell": {"a": 7.376, "b": 9.43, "c": 3.539}, "sites": [["Pu", "4i", 0, 0.1994, 0], ["Ru", "4g", 0.3161, 0, 0], ["B", "4h", 0.1248, 0, 0.5], ["B", "4j", 0, 0.4084, 0.5], ["B", "8q", 0.2211, 0.3423, 0.5]], "relaxed_in": "r²SCAN", "starting_structure": "a calculated one from the Materials Project"}, "values": {"sites": {"Pu": {"Vzz_1e21_V_per_m2": null}, "Ru": {"Vzz_1e21_V_per_m2": 3.09, "asymmetry": 0.74, "isotope": "101Ru", "quadrupole_coupling_size_MHz": 34.3, "highest_NQR_line_MHz": 9.48}, "B1": {"Vzz_1e21_V_per_m2": 0.26, "asymmetry": 0.87, "Vzz_axis": "along b", "isotope": "11B", "quadrupole_coupling_size_MHz": 0.255, "highest_NQR_line_MHz": 0.143}, "B2": {"Vzz_1e21_V_per_m2": 0.88, "asymmetry": 0.36, "Vzz_axis": "along c", "isotope": "11B", "quadrupole_coupling_size_MHz": 0.862, "highest_NQR_line_MHz": 0.44}, "B3": {"Vzz_1e21_V_per_m2": -0.58, "asymmetry": 0.22, "Vzz_axis": "at 24° to its shortest bond (to B)", "isotope": "11B", "quadrupole_coupling_size_MHz": 0.569, "highest_NQR_line_MHz": 0.287}}}, "ground_state": {"method": "r²SCAN", "program": "dft", "energy_above_hull_meV_per_atom": 0, "magnetic_order": "antiferromagnetic"}, "notes_on_the_results": {"notes": ["In 10²¹ V/m², Vzz comes out as −6.58 (asymmetry 0.73) at Pu. That isn't given as a value, since the f shell may be partly filled, and this calculation can't be relied on for which of its orbitals are filled.", "By Löwdin's projections, B1's p orbital along the axis of Vzz holds 0.78 electrons, and the two across it 0.82 each on average; B2's p orbital along the axis of Vzz holds 0.82 electrons, and the two across it 0.85 each on average; B3's p orbital along the axis of Vzz holds 0.84 electrons, and the two across it 0.80 each on average. These counts move charge from anions to cations, so they compare only between sites with like neighbours, and to about 0.03 electron. In our tests an imbalance of under 0.2 electron followed the gradient poorly.", "At Ru, a coarser mesh of k-points may change the gradient by up to a quarter, or by 0.04 × 10²¹ V/m² where it is small.", "Where the asymmetry is near 1, Vzz's sign and axis say little."]}, "run_times": {"this_property": ["r²SCAN single point with electric field gradients, 2 runs (24 atoms, spin-polarised): 35 s (392 k-points) and 46 s (810 k-points) on 16 vCPUs (AMD EPYC).", "r²SCAN single point (24 atoms, 392 k-points, spin-polarised): 39 s on 16 vCPUs (AMD EPYC).", "Together these used 32 vCPU-minutes."]}}